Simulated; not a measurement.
{"series": "A molecule breaks one of a surface atom's bonds (the proton's relay: none; the surface: α-quartz SiO₂(0001) with 9.7 F per nm²; the site: 1; the bond: to *O (a back bond); the atom's end groups: F₂; the atom's bonds to the solid: 2)", "what_changes": "the etchant", "about": "These values are gathered from the members' own records, and the series may have further members that aren't given here. A pair of members is compared in the methods that have both. The methods disagree on it if two put it in opposite orders, each by more than any stated margin, and it's otherwise too close to tell if one is within that margin. Signs are counted likewise. A percentage is null where the mean size is within the margin. Agreement between methods doesn't show that they're right.", "quantities": [{"quantity": "the barrier from the lowest earlier minimum on the surface to the saddle, in eV", "methods_and_checks": ["Plane-wave PAW DFT on slabs in VASP 6.6.1, with no zero-point terms. A learned potential proposed the structures, r²SCAN+rVV10 converged them, and any other method is a single point on those. Where 17 saddles from the same search were set against experiments, mostly for small molecules on silicon and metals, r²SCAN+rVV10's energy from the gas was off by 0.38 eV on average (70% of their mean size), and too low in 16. Against seven measured activation energies of eliminations from silanes, halodisilanes and germanes in the gas, r²SCAN+rVV10 with zero-point terms was off by 0.18 eV on average (8%), and missed our mark on the changes between like reactions (0.28 eV off, or about 100% of their mean size). On those molecules ωB97M-V (7%) and CCSD(T) (5%) met our marks. The highest step of one atom's removal didn't predict the measured activation energies of eight whole etches of Si and SiO₂, and missed our mark. Three of those, all by halogens or their atoms, had a stage for which no path to a stable product was found, and the other five were off by 0.8 eV on average (about 80%). These checks, and any counts of repeated searches, are from calculations in our DFT code, another code. The quickest 26 of 28 steps that were searched afresh in both codes had the same sort of outcome, though in one a search found only a part of the path. Their r²SCAN+rVV10 barriers and other energies differed by a mean 0.018 eV (under 2%), and by at most 0.05 eV but for two reaction energies (0.13 and 0.28 eV), whose searches probably found different products. The other 2 weren't compared. RPBE has no dispersion term, so can put a state that dispersion binds, as it does a large adsorbed molecule, far too high. The methods' agreement is therefore also counted without it. A value “on a cluster” is a hybrid's on the slab, corrected to the named method on a cluster that is cut from it, and so isn't independent of that hybrid's."], "members": [{"member": "CF₄", "note": "Its own record lists a doubt.", "r²SCAN+rVV10": 3.77, "CCSD(T) on a cluster": 4.25, "HSE06-D3(BJ)": 4.19, "rev-vdW-DF2": 3.74, "RPBE": 4.49, "ωB97M-V on a cluster": 4.09}, {"member": "CHF₃", "note": "Its own record lists a doubt.", "r²SCAN+rVV10": 2.88, "CCSD(T) on a cluster": 3.3, "HSE06-D3(BJ)": 3.25, "rev-vdW-DF2": 2.89, "RPBE": 3.58, "ωB97M-V on a cluster": 3.16}, {"member": "CH₃F", "note": "Its own record lists a doubt.", "r²SCAN+rVV10": 2.68, "CCSD(T) on a cluster": 3.03, "HSE06-D3(BJ)": 2.99, "rev-vdW-DF2": 2.64, "RPBE": 3.2, "ωB97M-V on a cluster": 2.91}, {"member": "COF₂", "note": "Its own record lists a doubt.", "r²SCAN+rVV10": 2.14, "CCSD(T) on a cluster": 2.54, "HSE06-D3(BJ)": 2.38, "rev-vdW-DF2": 2.24, "RPBE": 2.94, "ωB97M-V on a cluster": 2.36}, {"member": "FNO", "note": "Its own record lists a doubt.", "r²SCAN+rVV10": 0.64, "CCSD(T) on a cluster": 0.86, "HSE06-D3(BJ)": 0.85, "rev-vdW-DF2": 0.7, "RPBE": 1.19, "ωB97M-V on a cluster": 0.82}, {"member": "HCl", "note": "Its own record lists a doubt.", "r²SCAN+rVV10": 1.43, "CCSD(T) on a cluster": 1.72, "HSE06-D3(BJ)": 1.5, "rev-vdW-DF2": 1.35, "RPBE": 1.58, "ωB97M-V on a cluster": 1.59}, {"member": "HF", "note": "Its own record lists a doubt.", "r²SCAN+rVV10": 1.15, "CCSD(T) on a cluster": 1.37, "HSE06-D3(BJ)": 1.23, "rev-vdW-DF2": 1.08, "RPBE": 1.26, "ωB97M-V on a cluster": 1.26}, {"member": "H₂O", "note": "Its own record lists a doubt.", "r²SCAN+rVV10": 1.12, "CCSD(T) on a cluster": 1.35, "HSE06-D3(BJ)": 1.17, "rev-vdW-DF2": 1.06, "RPBE": 1.32, "ωB97M-V on a cluster": 1.25}, {"member": "NF₃", "note": "Its own record lists a doubt.", "r²SCAN+rVV10": 2.11, "HSE06-D3(BJ)": 2.72, "rev-vdW-DF2": 2.06, "RPBE": 2.68}], "agreement": {"margin": 0.03, "all methods but CCSD(T) on a cluster and RPBE and ωB97M-V on a cluster": {"on_each_member's_sign": {"agree": 9, "disagree": 0}, "on_each_pair's_order": {"agree": 34, "disagree": 1, "too_close_to_tell": 1}}, "all methods": {"on_each_member's_sign": {"agree": 9, "disagree": 0}, "on_each_pair's_order": {"agree": 34, "disagree": 2}}, "HSE06-D3(BJ) against r²SCAN+rVV10": {"on_each_member's_sign": {"agree": 9, "disagree": 0}, "on_each_pair's_order": {"agree": 34, "disagree": 0, "too_close_to_tell": 2}, "mean_difference": 0.262, "mean_absolute_difference_as_percent_of_the_mean_size": 13.2, "mean_absolute_difference_in_changes_between_members_as_percent_of_their_mean_size": 18.4}, "rev-vdW-DF2 against r²SCAN+rVV10": {"on_each_member's_sign": {"agree": 9, "disagree": 0}, "on_each_pair's_order": {"agree": 34, "disagree": 0, "too_close_to_tell": 2}, "mean_difference": -0.0178, "mean_absolute_difference_as_percent_of_the_mean_size": 2.8, "mean_absolute_difference_in_changes_between_members_as_percent_of_their_mean_size": 5.9}, "RPBE against r²SCAN+rVV10": {"on_each_member's_sign": {"agree": 9, "disagree": 0}, "on_each_pair's_order": {"agree": 34, "disagree": 0, "too_close_to_tell": 2}, "mean_difference": 0.48, "mean_absolute_difference_as_percent_of_the_mean_size": 24.1, "mean_absolute_difference_in_changes_between_members_as_percent_of_their_mean_size": 25.6}, "CCSD(T) on a cluster against r²SCAN+rVV10": {"on_each_member's_sign": {"agree": 8, "disagree": 0}, "on_each_pair's_order": {"agree": 27, "disagree": 0, "too_close_to_tell": 1}, "mean_difference": 0.326, "mean_absolute_difference_as_percent_of_the_mean_size": 16.5, "mean_absolute_difference_in_changes_between_members_as_percent_of_their_mean_size": 9.4}, "ωB97M-V on a cluster against r²SCAN+rVV10": {"on_each_member's_sign": {"agree": 8, "disagree": 0}, "on_each_pair's_order": {"agree": 27, "disagree": 0, "too_close_to_tell": 1}, "mean_difference": 0.204, "mean_absolute_difference_as_percent_of_the_mean_size": 10.3, "mean_absolute_difference_in_changes_between_members_as_percent_of_their_mean_size": 6.9}}}, {"quantity": "the largest rise on the whole way from the reactants to the products, any desorption included, in eV", "methods_and_checks": ["Plane-wave PAW DFT on slabs in VASP 6.6.1, with no zero-point terms. A learned potential proposed the structures, r²SCAN+rVV10 converged them, and any other method is a single point on those. Where 17 saddles from the same search were set against experiments, mostly for small molecules on silicon and metals, r²SCAN+rVV10's energy from the gas was off by 0.38 eV on average (70% of their mean size), and too low in 16. Against seven measured activation energies of eliminations from silanes, halodisilanes and germanes in the gas, r²SCAN+rVV10 with zero-point terms was off by 0.18 eV on average (8%), and missed our mark on the changes between like reactions (0.28 eV off, or about 100% of their mean size). On those molecules ωB97M-V (7%) and CCSD(T) (5%) met our marks. The highest step of one atom's removal didn't predict the measured activation energies of eight whole etches of Si and SiO₂, and missed our mark. Three of those, all by halogens or their atoms, had a stage for which no path to a stable product was found, and the other five were off by 0.8 eV on average (about 80%). These checks, and any counts of repeated searches, are from calculations in our DFT code, another code. The quickest 26 of 28 steps that were searched afresh in both codes had the same sort of outcome, though in one a search found only a part of the path. Their r²SCAN+rVV10 barriers and other energies differed by a mean 0.018 eV (under 2%), and by at most 0.05 eV but for two reaction energies (0.13 and 0.28 eV), whose searches probably found different products. The other 2 weren't compared. RPBE has no dispersion term, so can put a state that dispersion binds, as it does a large adsorbed molecule, far too high. The methods' agreement is therefore also counted without it. A value “on a cluster” is a hybrid's on the slab, corrected to the named method on a cluster that is cut from it, and so isn't independent of that hybrid's."], "members": [{"member": "CF₄", "note": "Its own record lists a doubt.", "r²SCAN+rVV10": 3.77, "CCSD(T) on a cluster": 4.25, "HSE06-D3(BJ)": 4.19, "rev-vdW-DF2": 3.74, "RPBE": 4.63, "ωB97M-V on a cluster": 4.09}, {"member": "CHF₃", "note": "Its own record lists a doubt.", "r²SCAN+rVV10": 2.88, "CCSD(T) on a cluster": 3.3, "HSE06-D3(BJ)": 3.25, "rev-vdW-DF2": 2.89, "RPBE": 3.69, "ωB97M-V on a cluster": 3.16}, {"member": "CH₃F", "note": "Its own record lists a doubt.", "r²SCAN+rVV10": 2.68, "CCSD(T) on a cluster": 3.03, "HSE06-D3(BJ)": 2.99, "rev-vdW-DF2": 2.64, "RPBE": 3.34, "ωB97M-V on a cluster": 2.91}, {"member": "COF₂", "note": "Its own record lists a doubt.", "r²SCAN+rVV10": 2.14, "CCSD(T) on a cluster": 2.54, "HSE06-D3(BJ)": 2.38, "rev-vdW-DF2": 2.24, "RPBE": 3.05, "ωB97M-V on a cluster": 2.36}, {"member": "FNO", "note": "Its own record lists a doubt.", "r²SCAN+rVV10": 0.64, "CCSD(T) on a cluster": 0.86, "HSE06-D3(BJ)": 0.85, "rev-vdW-DF2": 0.7, "RPBE": 1.34, "ωB97M-V on a cluster": 0.82}, {"member": "HCl", "note": "Its own record lists a doubt.", "r²SCAN+rVV10": 1.43, "CCSD(T) on a cluster": 1.72, "HSE06-D3(BJ)": 1.5, "rev-vdW-DF2": 1.35, "RPBE": 1.67, "ωB97M-V on a cluster": 1.59}, {"member": "HF", "note": "Its own record lists a doubt.", "r²SCAN+rVV10": 1.15, "CCSD(T) on a cluster": 1.37, "HSE06-D3(BJ)": 1.23, "rev-vdW-DF2": 1.08, "RPBE": 1.26, "ωB97M-V on a cluster": 1.26}, {"member": "H₂O", "note": "Its own record lists a doubt.", "r²SCAN+rVV10": 1.12, "CCSD(T) on a cluster": 1.35, "HSE06-D3(BJ)": 1.17, "rev-vdW-DF2": 1.06, "RPBE": 1.32, "ωB97M-V on a cluster": 1.25}, {"member": "NF₃", "note": "Its own record lists a doubt.", "r²SCAN+rVV10": 2.11, "HSE06-D3(BJ)": 2.72, "rev-vdW-DF2": 2.06, "RPBE": 2.79}], "agreement": {"margin": 0.03, "all methods but CCSD(T) on a cluster and RPBE and ωB97M-V on a cluster": {"on_each_member's_sign": {"agree": 9, "disagree": 0}, "on_each_pair's_order": {"agree": 34, "disagree": 1, "too_close_to_tell": 1}}, "all methods": {"on_each_member's_sign": {"agree": 9, "disagree": 0}, "on_each_pair's_order": {"agree": 32, "disagree": 3, "too_close_to_tell": 1}}, "HSE06-D3(BJ) against r²SCAN+rVV10": {"on_each_member's_sign": {"agree": 9, "disagree": 0}, "on_each_pair's_order": {"agree": 34, "disagree": 0, "too_close_to_tell": 2}, "mean_difference": 0.262, "mean_absolute_difference_as_percent_of_the_mean_size": 13.2, "mean_absolute_difference_in_changes_between_members_as_percent_of_their_mean_size": 18.4}, "rev-vdW-DF2 against r²SCAN+rVV10": {"on_each_member's_sign": {"agree": 9, "disagree": 0}, "on_each_pair's_order": {"agree": 34, "disagree": 0, "too_close_to_tell": 2}, "mean_difference": -0.0178, "mean_absolute_difference_as_percent_of_the_mean_size": 2.8, "mean_absolute_difference_in_changes_between_members_as_percent_of_their_mean_size": 5.9}, "RPBE against r²SCAN+rVV10": {"on_each_member's_sign": {"agree": 9, "disagree": 0}, "on_each_pair's_order": {"agree": 32, "disagree": 1, "too_close_to_tell": 3}, "mean_difference": 0.574, "mean_absolute_difference_as_percent_of_the_mean_size": 28.9, "mean_absolute_difference_in_changes_between_members_as_percent_of_their_mean_size": 29.5}, "CCSD(T) on a cluster against r²SCAN+rVV10": {"on_each_member's_sign": {"agree": 8, "disagree": 0}, "on_each_pair's_order": {"agree": 27, "disagree": 0, "too_close_to_tell": 1}, "mean_difference": 0.326, "mean_absolute_difference_as_percent_of_the_mean_size": 16.5, "mean_absolute_difference_in_changes_between_members_as_percent_of_their_mean_size": 9.4}, "ωB97M-V on a cluster against r²SCAN+rVV10": {"on_each_member's_sign": {"agree": 8, "disagree": 0}, "on_each_pair's_order": {"agree": 27, "disagree": 0, "too_close_to_tell": 1}, "mean_difference": 0.204, "mean_absolute_difference_as_percent_of_the_mean_size": 10.3, "mean_absolute_difference_in_changes_between_members_as_percent_of_their_mean_size": 6.9}}}, {"quantity": "the saddle's energy from the gas, in eV", "methods_and_checks": ["Plane-wave PAW DFT on slabs in VASP 6.6.1, with no zero-point terms. A learned potential proposed the structures, r²SCAN+rVV10 converged them, and any other method is a single point on those. Where 17 saddles from the same search were set against experiments, mostly for small molecules on silicon and metals, r²SCAN+rVV10's energy from the gas was off by 0.38 eV on average (70% of their mean size), and too low in 16. Against seven measured activation energies of eliminations from silanes, halodisilanes and germanes in the gas, r²SCAN+rVV10 with zero-point terms was off by 0.18 eV on average (8%), and missed our mark on the changes between like reactions (0.28 eV off, or about 100% of their mean size). On those molecules ωB97M-V (7%) and CCSD(T) (5%) met our marks. The highest step of one atom's removal didn't predict the measured activation energies of eight whole etches of Si and SiO₂, and missed our mark. Three of those, all by halogens or their atoms, had a stage for which no path to a stable product was found, and the other five were off by 0.8 eV on average (about 80%). These checks, and any counts of repeated searches, are from calculations in our DFT code, another code. The quickest 26 of 28 steps that were searched afresh in both codes had the same sort of outcome, though in one a search found only a part of the path. Their r²SCAN+rVV10 barriers and other energies differed by a mean 0.018 eV (under 2%), and by at most 0.05 eV but for two reaction energies (0.13 and 0.28 eV), whose searches probably found different products. The other 2 weren't compared. RPBE has no dispersion term, so can put a state that dispersion binds, as it does a large adsorbed molecule, far too high. The methods' agreement is therefore also counted without it. A value “on a cluster” is a hybrid's on the slab, corrected to the named method on a cluster that is cut from it, and so isn't independent of that hybrid's."], "members": [{"member": "CF₄", "note": "Its own record lists a doubt.", "r²SCAN+rVV10": 3.55, "CCSD(T) on a cluster": 4.12, "HSE06-D3(BJ)": 4.07, "rev-vdW-DF2": 3.6, "RPBE": 4.63, "ωB97M-V on a cluster": 3.95}, {"member": "CHF₃", "note": "Its own record lists a doubt.", "r²SCAN+rVV10": 2.65, "CCSD(T) on a cluster": 3.15, "HSE06-D3(BJ)": 3.11, "rev-vdW-DF2": 2.72, "RPBE": 3.69, "ωB97M-V on a cluster": 3.0}, {"member": "CH₃F", "note": "Its own record lists a doubt.", "r²SCAN+rVV10": 2.44, "CCSD(T) on a cluster": 2.85, "HSE06-D3(BJ)": 2.83, "rev-vdW-DF2": 2.46, "RPBE": 3.34, "ωB97M-V on a cluster": 2.71}, {"member": "COF₂", "note": "Its own record lists a doubt.", "r²SCAN+rVV10": 1.85, "CCSD(T) on a cluster": 2.32, "HSE06-D3(BJ)": 2.17, "rev-vdW-DF2": 2.04, "RPBE": 3.05, "ωB97M-V on a cluster": 2.14}, {"member": "FNO", "note": "Its own record lists a doubt.", "r²SCAN+rVV10": 0.39, "CCSD(T) on a cluster": 0.71, "HSE06-D3(BJ)": 0.73, "rev-vdW-DF2": 0.55, "RPBE": 1.34, "ωB97M-V on a cluster": 0.67}, {"member": "HCl", "note": "Its own record lists a doubt.", "r²SCAN+rVV10": 1.22, "CCSD(T) on a cluster": 1.54, "HSE06-D3(BJ)": 1.3, "rev-vdW-DF2": 1.18, "RPBE": 1.67, "ωB97M-V on a cluster": 1.39}, {"member": "HF", "note": "Its own record lists a doubt.", "r²SCAN+rVV10": 0.83, "CCSD(T) on a cluster": 1.13, "HSE06-D3(BJ)": 1.0, "rev-vdW-DF2": 0.85, "RPBE": 1.26, "ωB97M-V on a cluster": 1.01}, {"member": "H₂O", "note": "Its own record lists a doubt.", "r²SCAN+rVV10": 0.76, "CCSD(T) on a cluster": 1.07, "HSE06-D3(BJ)": 0.9, "rev-vdW-DF2": 0.78, "RPBE": 1.34, "ωB97M-V on a cluster": 0.93}, {"member": "NF₃", "note": "Its own record lists a doubt.", "r²SCAN+rVV10": 1.9, "HSE06-D3(BJ)": 2.6, "rev-vdW-DF2": 1.91, "RPBE": 2.79}], "agreement": {"margin": 0.03, "all methods but CCSD(T) on a cluster and RPBE and ωB97M-V on a cluster": {"on_each_member's_sign": {"agree": 9, "disagree": 0}, "on_each_pair's_order": {"agree": 35, "disagree": 1}}, "all methods": {"on_each_member's_sign": {"agree": 9, "disagree": 0}, "on_each_pair's_order": {"agree": 32, "disagree": 3, "too_close_to_tell": 1}}, "HSE06-D3(BJ) against r²SCAN+rVV10": {"on_each_member's_sign": {"agree": 9, "disagree": 0}, "on_each_pair's_order": {"agree": 36, "disagree": 0}, "mean_difference": 0.347, "mean_absolute_difference_as_percent_of_the_mean_size": 20.0, "mean_absolute_difference_in_changes_between_members_as_percent_of_their_mean_size": 19.2}, "rev-vdW-DF2 against r²SCAN+rVV10": {"on_each_member's_sign": {"agree": 9, "disagree": 0}, "on_each_pair's_order": {"agree": 35, "disagree": 1}, "mean_difference": 0.0556, "mean_absolute_difference_as_percent_of_the_mean_size": 3.7, "mean_absolute_difference_in_changes_between_members_as_percent_of_their_mean_size": 6.8}, "RPBE against r²SCAN+rVV10": {"on_each_member's_sign": {"agree": 9, "disagree": 0}, "on_each_pair's_order": {"agree": 32, "disagree": 3, "too_close_to_tell": 1}, "mean_difference": 0.836, "mean_absolute_difference_as_percent_of_the_mean_size": 48.2, "mean_absolute_difference_in_changes_between_members_as_percent_of_their_mean_size": 26.8}, "CCSD(T) on a cluster against r²SCAN+rVV10": {"on_each_member's_sign": {"agree": 8, "disagree": 0}, "on_each_pair's_order": {"agree": 28, "disagree": 0}, "mean_difference": 0.4, "mean_absolute_difference_as_percent_of_the_mean_size": 23.4, "mean_absolute_difference_in_changes_between_members_as_percent_of_their_mean_size": 9.1}, "ωB97M-V on a cluster against r²SCAN+rVV10": {"on_each_member's_sign": {"agree": 8, "disagree": 0}, "on_each_pair's_order": {"agree": 28, "disagree": 0}, "mean_difference": 0.264, "mean_absolute_difference_as_percent_of_the_mean_size": 15.4, "mean_absolute_difference_in_changes_between_members_as_percent_of_their_mean_size": 7.7}}}, {"quantity": "the adsorption energy, in eV", "methods_and_checks": ["Plane-wave PAW DFT on slabs in VASP 6.6.1, with no zero-point terms. A learned potential proposed the structures, r²SCAN+rVV10 converged them, and any other method is a single point on those. Where 17 saddles from the same search were set against experiments, mostly for small molecules on silicon and metals, r²SCAN+rVV10's energy from the gas was off by 0.38 eV on average (70% of their mean size), and too low in 16. Against seven measured activation energies of eliminations from silanes, halodisilanes and germanes in the gas, r²SCAN+rVV10 with zero-point terms was off by 0.18 eV on average (8%), and missed our mark on the changes between like reactions (0.28 eV off, or about 100% of their mean size). On those molecules ωB97M-V (7%) and CCSD(T) (5%) met our marks. The highest step of one atom's removal didn't predict the measured activation energies of eight whole etches of Si and SiO₂, and missed our mark. Three of those, all by halogens or their atoms, had a stage for which no path to a stable product was found, and the other five were off by 0.8 eV on average (about 80%). These checks, and any counts of repeated searches, are from calculations in our DFT code, another code. The quickest 26 of 28 steps that were searched afresh in both codes had the same sort of outcome, though in one a search found only a part of the path. Their r²SCAN+rVV10 barriers and other energies differed by a mean 0.018 eV (under 2%), and by at most 0.05 eV but for two reaction energies (0.13 and 0.28 eV), whose searches probably found different products. The other 2 weren't compared. RPBE has no dispersion term, so can put a state that dispersion binds, as it does a large adsorbed molecule, far too high. The methods' agreement is therefore also counted without it. A value “on a cluster” is a hybrid's on the slab, corrected to the named method on a cluster that is cut from it, and so isn't independent of that hybrid's."], "members": [{"member": "CF₄", "note": "Its own record lists a doubt.", "r²SCAN+rVV10": -0.22, "CCSD(T) on a cluster": -0.13, "HSE06-D3(BJ)": -0.12, "rev-vdW-DF2": -0.15, "RPBE": 0.14, "ωB97M-V on a cluster": -0.14}, {"member": "CHF₃", "note": "Its own record lists a doubt.", "r²SCAN+rVV10": -0.24, "CCSD(T) on a cluster": -0.16, "HSE06-D3(BJ)": -0.14, "rev-vdW-DF2": -0.17, "RPBE": 0.12, "ωB97M-V on a cluster": -0.16}, {"member": "CH₃F", "note": "Its own record lists a doubt.", "r²SCAN+rVV10": -0.25, "CCSD(T) on a cluster": -0.18, "HSE06-D3(BJ)": -0.16, "rev-vdW-DF2": -0.18, "RPBE": 0.14, "ωB97M-V on a cluster": -0.2}, {"member": "COF₂", "note": "Its own record lists a doubt.", "r²SCAN+rVV10": -0.3, "CCSD(T) on a cluster": -0.22, "HSE06-D3(BJ)": -0.21, "rev-vdW-DF2": -0.21, "RPBE": 0.11, "ωB97M-V on a cluster": -0.22}, {"member": "FNO", "note": "Its own record lists a doubt.", "r²SCAN+rVV10": -0.24, "CCSD(T) on a cluster": -0.15, "HSE06-D3(BJ)": -0.12, "rev-vdW-DF2": -0.16, "RPBE": 0.15, "ωB97M-V on a cluster": -0.15}, {"member": "HCl", "note": "Its own record lists a doubt.", "r²SCAN+rVV10": -0.22, "CCSD(T) on a cluster": -0.19, "HSE06-D3(BJ)": -0.2, "rev-vdW-DF2": -0.17, "RPBE": 0.09, "ωB97M-V on a cluster": -0.2}, {"member": "HF", "note": "Its own record lists a doubt.", "r²SCAN+rVV10": -0.32, "CCSD(T) on a cluster": -0.24, "HSE06-D3(BJ)": -0.23, "rev-vdW-DF2": -0.23, "RPBE": 0.0, "ωB97M-V on a cluster": -0.26}, {"member": "H₂O", "note": "Its own record lists a doubt.", "r²SCAN+rVV10": -0.36, "CCSD(T) on a cluster": -0.28, "HSE06-D3(BJ)": -0.28, "rev-vdW-DF2": -0.28, "RPBE": 0.02, "ωB97M-V on a cluster": -0.32}, {"member": "NF₃", "note": "Its own record lists a doubt.", "r²SCAN+rVV10": -0.22, "CCSD(T) on a cluster": -0.12, "HSE06-D3(BJ)": -0.12, "rev-vdW-DF2": -0.15, "RPBE": 0.1, "ωB97M-V on a cluster": -0.13}], "agreement": {"margin": 0.03, "all methods but CCSD(T) on a cluster and RPBE and ωB97M-V on a cluster": {"on_each_member's_sign": {"agree": 9, "disagree": 0}, "on_each_pair's_order": {"agree": 17, "disagree": 0, "too_close_to_tell": 19}}, "all methods": {"on_each_member's_sign": {"agree": 0, "disagree": 7, "too_close_to_tell": 2}, "on_each_pair's_order": {"agree": 13, "disagree": 1, "too_close_to_tell": 22}}, "HSE06-D3(BJ) against r²SCAN+rVV10": {"on_each_member's_sign": {"agree": 9, "disagree": 0}, "on_each_pair's_order": {"agree": 18, "disagree": 0, "too_close_to_tell": 18}, "mean_difference": 0.0878, "mean_absolute_difference_as_percent_of_the_mean_size": 33.3, "mean_absolute_difference_in_changes_between_members_as_percent_of_their_mean_size": 47.6}, "rev-vdW-DF2 against r²SCAN+rVV10": {"on_each_member's_sign": {"agree": 9, "disagree": 0}, "on_each_pair's_order": {"agree": 19, "disagree": 0, "too_close_to_tell": 17}, "mean_difference": 0.0744, "mean_absolute_difference_as_percent_of_the_mean_size": 28.3, "mean_absolute_difference_in_changes_between_members_as_percent_of_their_mean_size": 24.3}, "CCSD(T) on a cluster against r²SCAN+rVV10": {"on_each_member's_sign": {"agree": 9, "disagree": 0}, "on_each_pair's_order": {"agree": 19, "disagree": 0, "too_close_to_tell": 17}, "mean_difference": 0.0778, "mean_absolute_difference_as_percent_of_the_mean_size": 29.5, "mean_absolute_difference_in_changes_between_members_as_percent_of_their_mean_size": 35.0}, "RPBE against r²SCAN+rVV10": {"on_each_member's_sign": {"agree": 0, "disagree": 7, "too_close_to_tell": 2}, "on_each_pair's_order": {"agree": 14, "disagree": 0, "too_close_to_tell": 22}, "mean_difference": 0.36, "mean_absolute_difference_as_percent_of_the_mean_size": 136.7, "mean_absolute_difference_in_changes_between_members_as_percent_of_their_mean_size": 74.8}, "ωB97M-V on a cluster against r²SCAN+rVV10": {"on_each_member's_sign": {"agree": 9, "disagree": 0}, "on_each_pair's_order": {"agree": 18, "disagree": 0, "too_close_to_tell": 18}, "mean_difference": 0.0656, "mean_absolute_difference_as_percent_of_the_mean_size": 24.9, "mean_absolute_difference_in_changes_between_members_as_percent_of_their_mean_size": 49.5}}}, {"quantity": "the reaction energy, in eV", "methods_and_checks": ["Plane-wave PAW DFT on slabs in VASP 6.6.1, with no zero-point terms. A learned potential proposed the structures, r²SCAN+rVV10 converged them, and any other method is a single point on those. Where 17 saddles from the same search were set against experiments, mostly for small molecules on silicon and metals, r²SCAN+rVV10's energy from the gas was off by 0.38 eV on average (70% of their mean size), and too low in 16. Against seven measured activation energies of eliminations from silanes, halodisilanes and germanes in the gas, r²SCAN+rVV10 with zero-point terms was off by 0.18 eV on average (8%), and missed our mark on the changes between like reactions (0.28 eV off, or about 100% of their mean size). On those molecules ωB97M-V (7%) and CCSD(T) (5%) met our marks. The highest step of one atom's removal didn't predict the measured activation energies of eight whole etches of Si and SiO₂, and missed our mark. Three of those, all by halogens or their atoms, had a stage for which no path to a stable product was found, and the other five were off by 0.8 eV on average (about 80%). These checks, and any counts of repeated searches, are from calculations in our DFT code, another code. The quickest 26 of 28 steps that were searched afresh in both codes had the same sort of outcome, though in one a search found only a part of the path. Their r²SCAN+rVV10 barriers and other energies differed by a mean 0.018 eV (under 2%), and by at most 0.05 eV but for two reaction energies (0.13 and 0.28 eV), whose searches probably found different products. The other 2 weren't compared. RPBE has no dispersion term, so can put a state that dispersion binds, as it does a large adsorbed molecule, far too high. The methods' agreement is therefore also counted without it. A value “on a cluster” is a hybrid's on the slab, corrected to the named method on a cluster that is cut from it, and so isn't independent of that hybrid's."], "members": [{"member": "CF₄", "note": "Its own record lists a doubt. It's to the lowest product found. The path's own is +1.34 eV in r²SCAN+rVV10.", "r²SCAN+rVV10": 0.92, "HSE06-D3(BJ)": 1.35, "rev-vdW-DF2": 1.21, "RPBE": 2.34}, {"member": "CHF₃", "note": "Its own record lists a doubt. It's to the lowest product found, which is at another bond or site than the path. The path's own is +1.05 eV in r²SCAN+rVV10.", "r²SCAN+rVV10": 0.61, "HSE06-D3(BJ)": 0.92, "rev-vdW-DF2": 0.87, "RPBE": 1.78}, {"member": "CH₃F", "note": "Its own record lists a doubt. It's to the lowest product found, which is at another bond or site than the path. The path's own is +0.36 eV in r²SCAN+rVV10.", "r²SCAN+rVV10": 0.29, "HSE06-D3(BJ)": 0.43, "rev-vdW-DF2": 0.42, "RPBE": 1.08}, {"member": "COF₂", "note": "Its own record lists a doubt. It's to the lowest product found, which is at another bond or site than the path. The path's own is +0.45 eV in r²SCAN+rVV10.", "r²SCAN+rVV10": 0.29, "HSE06-D3(BJ)": 0.61, "rev-vdW-DF2": 0.53, "RPBE": 1.45}, {"member": "FNO", "note": "Its own record lists a doubt.", "r²SCAN+rVV10": 0.13, "CCSD(T) on a cluster": 0.3, "HSE06-D3(BJ)": 0.4, "rev-vdW-DF2": 0.29, "RPBE": 0.93, "ωB97M-V on a cluster": 0.39}, {"member": "HCl", "note": "Its own record lists a doubt. It's to the lowest product found, which is at another bond or site than the path. The path's own is +0.55 eV in r²SCAN+rVV10.", "r²SCAN+rVV10": 0.12, "HSE06-D3(BJ)": 0.18, "rev-vdW-DF2": 0.16, "RPBE": 0.49}, {"member": "HF", "note": "Its own record lists a doubt. It's to the lowest product found, which is at another bond or site than the path. The path's own is -0.11 eV in r²SCAN+rVV10.", "r²SCAN+rVV10": -0.44, "HSE06-D3(BJ)": -0.28, "rev-vdW-DF2": -0.32, "RPBE": -0.09}, {"member": "H₂O", "note": "Its own record lists a doubt.", "r²SCAN+rVV10": -0.22, "CCSD(T) on a cluster": -0.05, "HSE06-D3(BJ)": -0.11, "rev-vdW-DF2": -0.15, "RPBE": 0.19, "ωB97M-V on a cluster": -0.11}, {"member": "NF₃", "note": "Its own record lists a doubt. It's to the lowest product found, which is at another bond or site than the path. The path's own is +0.24 eV in r²SCAN+rVV10.", "r²SCAN+rVV10": 0.1, "HSE06-D3(BJ)": 0.43, "rev-vdW-DF2": 0.33, "RPBE": 1.19}], "agreement": {"margin": 0.03, "all methods but RPBE and CCSD(T) on a cluster and ωB97M-V on a cluster": {"on_each_member's_sign": {"agree": 9, "disagree": 0}, "on_each_pair's_order": {"agree": 30, "disagree": 0, "too_close_to_tell": 6}}, "all methods": {"on_each_member's_sign": {"agree": 8, "disagree": 1}, "on_each_pair's_order": {"agree": 30, "disagree": 1, "too_close_to_tell": 5}}, "HSE06-D3(BJ) against r²SCAN+rVV10": {"on_each_member's_sign": {"agree": 9, "disagree": 0}, "on_each_pair's_order": {"agree": 30, "disagree": 0, "too_close_to_tell": 6}, "mean_difference": 0.237, "mean_absolute_difference_as_percent_of_the_mean_size": 68.3, "mean_absolute_difference_in_changes_between_members_as_percent_of_their_mean_size": 31.3}, "rev-vdW-DF2 against r²SCAN+rVV10": {"on_each_member's_sign": {"agree": 9, "disagree": 0}, "on_each_pair's_order": {"agree": 32, "disagree": 0, "too_close_to_tell": 4}, "mean_difference": 0.171, "mean_absolute_difference_as_percent_of_the_mean_size": 49.4, "mean_absolute_difference_in_changes_between_members_as_percent_of_their_mean_size": 22.5}, "RPBE against r²SCAN+rVV10": {"on_each_member's_sign": {"agree": 8, "disagree": 1}, "on_each_pair's_order": {"agree": 31, "disagree": 1, "too_close_to_tell": 4}, "mean_difference": 0.84, "mean_absolute_difference_as_percent_of_the_mean_size": 242.3, "mean_absolute_difference_in_changes_between_members_as_percent_of_their_mean_size": 100.0}, "CCSD(T) on a cluster against r²SCAN+rVV10": {"on_each_member's_sign": {"agree": 2, "disagree": 0}, "on_each_pair's_order": {"agree": 1, "disagree": 0}, "mean_difference": 0.17, "mean_absolute_difference_as_percent_of_the_mean_size": 97.1, "mean_absolute_difference_in_changes_between_members_as_percent_of_their_mean_size": 0.0}, "ωB97M-V on a cluster against r²SCAN+rVV10": {"on_each_member's_sign": {"agree": 2, "disagree": 0}, "on_each_pair's_order": {"agree": 1, "disagree": 0}, "mean_difference": 0.185, "mean_absolute_difference_as_percent_of_the_mean_size": 105.7, "mean_absolute_difference_in_changes_between_members_as_percent_of_their_mean_size": 42.9}}}]}